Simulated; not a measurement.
{"formula": "Sr2NbWN5", "space_group": "Cmc2_1", "property": "dielectric response", "method": {"name": "r²SCAN perturbation theory, at 0 K", "program": "dft"}, "notes": ["The indices and the reflectance, at normal incidence, hold well below the gap and above the vibrations, and the polarisability is by Clausius and Mossotti's relation. A single permittivity is a mean over directions, and the single index and the reflectance follow from the mean electronic permittivity. The principal indices are listed lowest first, and the birefringence is their spread.", "Tensors have x along a and y in the plane of a and b, and a Born tensor is that of the atom at its site's listed position, with a row for each direction of the field. An element's sites are numbered in the structure's order.", "The listed frequencies are harmonic, at Γ and transverse, with each degenerate set given once. Stability away from Γ wasn't calculated.", "The static permittivity is for a cell that keeps its shape, so it leaves out any part from a piezoelectric strain.", "The values leave out spin–orbit coupling.", "The remaining notes are on the crystal's structure and ground state.", "The gap in r²SCAN is typically 20 to 30% too narrow, by our tests."], "caution": "Some of these results are doubtful; see the notes after them.", "structure": {"cell": {"a": 3.335, "b": 14.776, "c": 11.016}, "sites": [["Sr", "4a", 0, 0.1086, 0], ["Sr", "4a", 0, 0.1392, 0.3519], ["Nb", "4a", 0, 0.219, 0.6348], ["W", "4a", 0, 0.4452, 0.234], ["N", "4a", 0, 0.0349, 0.6513], ["N", "4a", 0, 0.2889, 0.0277], ["N", "4a", 0, 0.3236, 0.2775], ["N", "4a", 0, 0.3397, 0.6684], ["N", "4a", 0, 0.4977, 0.8769]], "relaxed_in": "r²SCAN", "starting_structure": "a calculated one from the Alexandria database"}, "values": {"static_permittivity": 23.2, "electronic_permittivity": 6.23, "ionic_permittivity": 16.9, "refractive_index": 2.5, "principal_refractive_indices": [2.214, 2.463, 2.778], "birefringence": 0.564, "reflectance_below_the_gap": 0.183, "electronic_polarisability_Å3_per_formula_unit": 20.6, "static_permittivity_tensor": [[43.5, 0, 0], [0, 14.2, 0], [0, 0, 11.8]], "electronic_permittivity_tensor": [[7.72, 0, 0], [0, 6.07, 0], [0, 0, 4.9]], "born_charges_e": [{"site": "Sr1", "mean": 2.49, "tensor": [[2.21, 0, 0], [0, 2.29, 0.47], [0, 0.64, 2.96]]}, {"site": "Sr2", "mean": 2.75, "tensor": [[2.32, 0, 0], [0, 3.16, -0.45], [0, 0.4, 2.76]]}, {"site": "Nb", "mean": 4.6, "tensor": [[7.64, 0, 0], [0, 3.65, -0.39], [0, -0.08, 2.49]]}, {"site": "W", "mean": 4.18, "tensor": [[5.71, 0, 0], [0, 4.56, 0.55], [0, 0.88, 2.26]]}, {"site": "N1", "mean": -3.11, "tensor": [[-5.67, 0, 0], [0, -2.19, -0.43], [0, -0.37, -1.47]]}, {"site": "N2", "mean": -3.42, "tensor": [[-6.12, 0, 0], [0, -1.34, 0.03], [0, 0.04, -2.79]]}, {"site": "N3", "mean": -2.5, "tensor": [[-2.57, 0, 0], [0, -3.33, -0.16], [0, -0.53, -1.59]]}, {"site": "N4", "mean": -2.66, "tensor": [[-1.93, 0, 0], [0, -4.09, -0.54], [0, -0.29, -1.94]]}, {"site": "N5", "mean": -2.33, "tensor": [[-1.58, 0, 0], [0, -2.71, 1.0], [0, 0.7, -2.69]]}], "infrared_active_frequencies_cm-1": [63, 89, 91, 101, 103, 108, 114, 118, 125, 144, 145, 152, 156, 182, 191, 206, 228, 257, 265, 275, 313, 328, 339, 381, 383, 390, 404, 428, 445, 489, 498, 571, 596, 614, 638, 702, 774, 777, 840, 842, 926, 948], "permittivity_that_each_adds": [0.09, 6.16, 0.09, 0.22, 0.19, 0.1, 0.73, 0.42, 0.0, 0.07, 0.16, 0.01, 0.57, 0.46, 0.41, 0.02, 0.08, 2.52, 0.02, 0.07, 0.11, 0.1, 0.32, 0.3, 0.12, 0.55, 1.27, 0.3, 0.03, 0.02, 0.03, 0.12, 0.04, 0.06, 0.05, 0.63, 0.01, 0.3, 0.0, 0.08, 0.05, 0.01], "other_optical_frequencies_cm-1": [59, 82, 111, 120, 266, 337, 380, 400, 701], "highest_polar_longitudinal_frequency_cm-1": 951}, "ground_state": {"method": "r²SCAN", "program": "dft", "energy_above_hull_meV_per_atom": 21, "magnetic_order": "none"}, "notes_on_the_results": {"notes": ["The k-mesh may be coarse for the vibrations. It wasn't refined further, since a small error in their forces would change the static permittivity by under 4%.", "Of the 16.9 that the ions add to the mean permittivity, 6.16 comes from the vibration at 89 cm⁻¹ (kinetic energy 39% Nb, 25% W, 24% Sr and 12% N) and 2.52 from that at 257 cm⁻¹ (91% N). The polar vibrations' mean frequency, weighted by what each adds and taken over inverse squares, is 127 cm⁻¹.", "The lowest optical vibration's kinetic energy is 34% W, 29% Sr, 26% Nb and 11% N, and the highest one's 94% N."], "on_the_method": {"known_error": "In our tests against measurements, in r²SCAN, electronic permittivities over 5, in transition metals' compounds, were typically 16% too high (12 crystals), and static ones from 20 to 40 were 16% off (20, mostly measured at room temperature)."}}, "run_times": {"this_property": ["r²SCAN DFPT Γ-point phonons, permittivity and Born charges with their ground state (18 atoms, 81 k-points, further k-points of its own for the field's response): 2.2 min on 16 vCPUs (Intel Xeon)."]}}